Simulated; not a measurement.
{"formula": "La2Co3RuSi4", "space_group": "P-4m2", "property": "magnetic ground state among collinear orders", "method": {"name": "r²SCAN", "program": "dft", "known_error": "On metals of V to Ni other than oxides and halides in our tests, it told rightly whether a magnet has a net moment or is an antiferromagnet in 82 of 96, made strong magnets' net moments 14% too large on average, and gave moments to 13 of 22 that have no magnetic order. Its competing phases and elements may have used one too. Put on one zero, their energies agreed within 0.13 meV per atom in nine of ten, but about one magnetic run in fifty ended in another state."}, "notes": ["The moments are spins alone, and a site's is that within a sphere whose radius is about 0.4 of its atom's shortest bond.", "A label such as Co1 counts that element's sites, in the structure's order.", "The polarisation is averaged over about 0.1 eV.", "Moments that are too large can reverse the polarisation's sign, as they do in iron.", "r²SCAN puts the magnetic metals Cr, Fe and Co too low in energy beside many of their compounds, so one that has been made can seem unstable, most of all where that element is among its competing phases.", "In our tests r²SCAN made most magnetic metals' net moments too large, a few by over half. A weak moment can be several times too large, and even a large one may not be real."], "caution": "Some of these results are doubtful; see the notes after them.", "values": {"magnetic_order": "ferromagnetic", "kind_of_order_is_decided_in_this_method": false, "net_moment_μB_per_formula_unit": 1.22, "magnetisation_T": 0.085, "site_moments_μB": {"Co1": 0.66, "Co2": 0.72}, "spin_polarisation_at_fermi_level_percent": 13, "list_of_orders": [{"order": "parallel spins", "energy_meV_per_magnetic_atom": 0}, {"order": "spins opposed in none of the Co1–Co2 pairs at 2.88 Å, none of the Co2–Co2 pairs at 4.07 Å and all of the Co1–Co1 pairs at 10.04 Å", "energy_meV_per_magnetic_atom": 4.5}, {"order": "spins opposed in half of the Co1–Co2 pairs at 2.88 Å, all of the Co2–Co2 pairs at 4.07 Å and none of the Co1–Co1 pairs at 10.04 Å", "energy_meV_per_magnetic_atom": 13.7}, {"order": "spins opposed in all of the Co1–Co2 pairs at 2.88 Å, none of the Co2–Co2 pairs at 4.07 Å and none of the Co1–Co1 pairs at 10.04 Å", "energy_meV_per_magnetic_atom": 78}]}, "structure": {"cell": {"a": 4.069, "c": 10.038}, "sites": [["La", "2g", 0, 0.5, 0.2436], ["Co", "1a", 0, 0, 0], ["Co", "1b", 0.5, 0.5, 0], ["Co", "1c", 0.5, 0.5, 0.5], ["Ru", "1d", 0, 0, 0.5], ["Si", "2g", 0, 0.5, 0.6123], ["Si", "2g", 0, 0.5, 0.896]], "relaxed_in": "r²SCAN", "starting_structure": "a calculated one, made by putting other elements into a structure from the Materials Project or the Crystallography Open Database and relaxing it with the learned potential PET-OMat"}, "ground_state": {"method": "r²SCAN", "program": "dft", "energy_above_hull_meV_per_atom": 6}, "notes_on_the_results": {"notes": ["By their coarse meshes of k-points, the list's energies can be several meV off.", "The magnetic order is undecided, since the lowest states are too close to rank with confidence. The values are for one of them.", "This is the lowest state found from 11 collinear starts. The list's distances and energies, per magnetic atom, are from rougher runs with fewer k-points, on the structure relaxed from parallel spins. The list leaves out further states, from +15.4 up. The atoms that count as magnetic here are 2/3 of the Co."]}}